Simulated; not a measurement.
{"formula": "C6H4Ag2N2O5", "space_group": "P2_1/c", "property": "point defect", "of": {"defect": "N vacancy", "site": ["N", "4e", 0.255, 0.1981, 0.6834]}, "method": {"name": "r²SCAN+rVV10 supercell at one k-point, searched from several starting structures in PBEsol, corrected for its size, and set against HSE06's band edges", "program": "VASP 6.6.1, with our DFT code for the band edges and the permittivity, and pydefect 0.10.1 for the correction", "known_error": "Seven anion vacancies' levels were 0.6 eV from measured ones on average; formation energies were 0.5 eV off for Schottky and Frenkel pairs, nearly all in halides, and a like calculation of neutral oxygen vacancies was 0.8 eV off."}, "notes": ["The remaining notes are on the crystal's structure and ground state.", "r²SCAN+rVV10 puts Cu's and Ag's filled d levels too high, so such a compound's gap is typically 0.6 to 1.1 eV too narrow, and can close."], "caution": "Some of these results are doubtful; see the notes after them.", "values": {"host_band_gap_eV": 2.9, "stable_charges": [0, -1], "further_charges_may_be_stable": true, "transition_levels": [{"charges": "0/-1", "above_valence_band_eV": null, "below_conduction_band_eV": null}], "formation_energy_with_fermi_level_at_valence_band_top_eV": {"0": null, "-1": 2.32}, "formation_energy_with_fermi_level_in_mid_gap_eV": 0.87, "growth_for_these_energies": {"chemical_potentials_from_elements_at_0_K_eV": {"N": -0.11}, "in_equilibrium_with": ["the phases into which the crystal would decompose, in its place", "elemental C", "solid CO₂ from the Materials Project", "solid C₃H₃O₃N₃ from the Materials Project", "solid NH₄HCO₃ from the Materials Project"]}}, "structure": {"cell": {"a": 7.328, "b": 15.986, "c": 7.134, "beta": 113.2}, "sites": [["Ag", "4e", 0.0212, 0.1107, 0.4673], ["Ag", "4e", 0.2587, 0.604, 0.8402], ["C", "4e", 0.0412, 0.1891, 0.9873], ["C", "4e", 0.2276, 0.2194, 0.1588], ["C", "4e", 0.352, 0.0697, 0.2712], ["C", "4e", 0.3712, 0.1639, 0.285], ["C", "4e", 0.4225, 0.1697, 0.8276], ["C", "4e", 0.4347, 0.7247, 0.5473], ["O", "4e", 0.0121, 0.1112, 0.9759], ["O", "4e", 0.0681, 0.7423, 0.6337], ["O", "4e", 0.1827, 0.5153, 0.2465], ["O", "4e", 0.2732, 0.0374, 0.3819], ["O", "4e", 0.424, 0.0315, 0.1638], ["N", "4e", 0.255, 0.1981, 0.6834], ["N", "4e", 0.4616, 0.6927, 0.068], ["H", "4e", 0.1632, 0.5072, 0.372], ["H", "4e", 0.3259, 0.5241, 0.2868], ["H", "4e", 0.2993, 0.7031, 0.4263], ["H", "4e", 0.442, 0.1026, 0.8461]], "relaxed_in": "r²SCAN+rVV10", "starting_structure": "a measured one from the Crystallography Open Database"}, "ground_state": {"method": "r²SCAN+rVV10", "program": "our DFT code", "energy_above_hull_meV_per_atom": 235, "magnetic_order": "none"}, "notes_on_the_results": {"notes": ["Charges from +3 to −1 were calculated, in a supercell of 228 atoms whose images lie 12.1 Å apart. There, at one mean-value k-point, away from Γ, VASP relaxed twelve defect structures with PBEsol, and then, with r²SCAN+rVV10, the best at each charge that the defect held. A relaxation stops, often at its first step in the second functional, once it is predicted to gain under 4 meV more in the first or 8 meV in the second, and that gain is counted. One that runs out of steps may have up to 50 meV left. The size correction (after Kumagai and Oba) uses a static permittivity taken as 5.9 to 6.5 by axis. In our DFT code's perturbation theory with r²SCAN a polar vibration is too near zero in frequency to fix the permittivity, and that vibration is taken as real and very soft. Of two sites it is on the one that is lowest at a charge of +1, by 0.28 eV in PBEsol. Its other charges were started only there, and on another site its levels may differ.", "Aligned by the mean electrostatic potential, HSE06's valence-band top lies 0.83 eV below r²SCAN+rVV10's, and its conduction-band bottom 0.46 eV above r²SCAN+rVV10's, whose gap is 1.61 eV with the supercell's settings. Unless it is said below, a deep level stays put while those edges move, so its depth changes by that edge's shift.", "The level (0/−1) isn't settled: at a charge of 0, not every starting structure settled in the search for a distortion that traps its hole. It isn't known whether the defect can turn positive.", "At a charge of −1, one H atom nearby moves 1.3 Å towards the site, and then has 1 C at 1.08 Å, and two C have formed a bond of 1.43 Å.", "By these energies the crystal can't form from H₂, N₂ and O₂ at 1000 K and 1 bar (−0.71 eV for H, −1.03 eV for N and −1.10 eV for O), so, of the growths that its competing phases allow, the one that needs the least of those gases is taken, whether or not it is the best. These energies put the crystal 235 meV per atom above its competing phases of other formulas, so it is taken as level with them, which narrows the chemical potentials' range or fixes them.", "These further numbers aren't settled. At a charge of 0 the search for a trapped hole found one that is bound by 1.31 eV, but its level reached the gap's other edge, where this method can't follow it. The distortion that traps the hole costs 0.71 eV, so that its light would peak at 0.87 eV. With a calculated band mass of 3.5 free-electron masses, a hydrogen-like model would bind the hole at a charge of 0 by roughly 1.2 eV, though it doesn't hold for so tight an orbit.", "These numbers aren't settled, and are only for information. With the Fermi level at the valence-band top, the formation energy came out at 2.07 eV or less at a charge of 0. A bound isn't a run's energy, but that of the next charge with a weakly bound carrier added.", "With the Fermi level less than 0.58 eV below the conduction-band bottom its energy is below zero, so it would form until it had pushed the Fermi level back. No growth is in equilibrium with so unstable a crystal. Its own atoms' chemical potentials are on average 0.24 eV higher than those that are used, and one element's may be many times that, which would shift the formation energies, but not the levels.", "Only the nearest neighbours are listed, so longer bonds may be left out. HSE06 often makes so wide a gap too narrow, by a few tenths of an eV or, in the widest, by over 2 eV, so levels may lie further from one edge or both than is given, and one just inside the true gap may be missed. The edges' error also passes into the formation energies of charged states, and of those with a shallow or localised carrier.", "The remaining notes are on the crystal's structure and ground state.", "Its volume ends 7% smaller than in the measured structure from which it began."]}, "run_times": {"this_property": ["Our DFT code, r²SCAN single point, 2 runs (76 atoms): 12 s (16 k-points) and 37 s (60 k-points) on 16 vCPUs (AMD EPYC).", "Our DFT code, r²SCAN single point with band energies, 3 runs (76 atoms): from 24 s (24 k-points, bands at 4 k-points) to 32 s (16 k-points, bands at 49 k-points) on 16 vCPUs (AMD EPYC), summing to 81 s.", "Our DFT code, HSE06 single point with band energies (76 atoms, 12 k-points, bands at 2 k-points): 6.3 min on 32 vCPUs (AMD EPYC).", "Our DFT code, r²SCAN DFPT Γ-point phonons, permittivity and Born charges with their ground state (76 atoms, 20 k-points, further k-points of its own for the field's response): 24 min on 16 vCPUs (AMD EPYC).", "Our DFT code, r²SCAN DFPT Γ-point phonons with their ground state (76 atoms, 84 k-points): 37 min on 16 vCPUs (Intel Xeon).", "pydefect, finite-size charge corrections, 34 runs: 2 to 5 s each on 4 vCPUs, summing to 2.1 min.", "Its runs, timed or not, include those on the perfect crystal, and any on an element, but not those behind its hull of competing phases."]}}